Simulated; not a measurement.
{"formula": "Ag5Au2Bi", "space_group": "Immm", "property": "relaxed structure and formation energy", "method": {"name": "r²SCAN", "program": "our DFT code", "known_error": "On alloys and other crystals with few anions or none in our tests, it missed measured formation enthalpies by 0.05 eV per atom and volumes by 1.5% on average. Its competing phases and elements may have used any of our builds. Put on one zero, their energies agreed within 0.13 meV per atom in nine of ten, but about one magnetic run in fifty ended in another state."}, "notes": ["A learned potential took the relaxation's first steps, and DFT finished it. No distortion of lower symmetry was looked for, except any that an order of spins or orbitals brings, so the crystal may be unstable against one.", "The values with spin–orbit coupling rest on a further run, with no atom moved. All the others leave it out. In our tests on six compounds, our DFT code and VASP differed by 0.01 eV per atom on average in the coupling's effect on the formation energy.", "The hull is built from a list of measured and predicted phases of these elements, in the same method. Most of those were relaxed by a learned potential and then loosely by DFT, which in a few left the potential's cell as it was.", "In our tests the cohesive energies of 22 transition metals missed by 0.4 eV per atom on average, and a compound carries its elements' errors in proportion.", "Without spin–orbit coupling, which lowers free atoms of Tl, Pb, Bi and Po, the cohesive energy is too high.", "The states at the Fermi level are averaged over about 0.1 eV.", "A label such as Ag1 counts that element's sites, in the structure's order.", "The formation energy is relative to fcc Ag, fcc Au and rhombohedral Bi.", "Our list of phases has no other structure of this formula, so none was compared."], "structure": {"cell": {"a": 3.021, "b": 9.173, "c": 11.098}, "sites": [["Ag", "2a", 0, 0, 0], ["Ag", "8l", 0, 0.2757, 0.3682], ["Au", "4i", 0, 0, 0.2507], ["Bi", "2d", 0.5, 0, 0.5]], "relaxed_in": "r²SCAN", "before_relaxation": {"source": "a calculated one from the Alexandria database", "space_group": "Immm", "cell": {"a": 3.015, "b": 9.339, "c": 11.22}, "sites": [["Ag", "2a", 0, 0, 0], ["Ag", "8l", 0, 0.2753, 0.3686], ["Au", "4i", 0, 0, 0.2517], ["Bi", "2d", 0.5, 0, 0.5]]}}, "values": {"formation_energy_eV_per_atom": 0.05, "energy_above_hull_meV_per_atom": 105, "cohesive_energy_eV_per_atom": 2.88, "band_gap_eV": 0.0, "states_at_fermi_level_per_eV_per_atom": 0.28, "unenhanced_sommerfeld_coefficient_mJ_per_K2_per_mol_of_atoms": 0.67, "density_g_per_cm3": 12.33, "volume_Å3_per_atom": 19.22, "magnetic_order": "none", "formation_energy_with_spin_orbit_eV_per_atom": 0.065, "band_gap_with_spin_orbit_eV": 0.0, "states_at_fermi_level_with_spin_orbit_per_eV_per_atom": 0.26, "dimensions_of_bonding": 3, "is_polar": false, "nearest_neighbours_Å": {"Ag–Au": 2.78, "Bi–Bi": 3.02}, "neighbours": {"Ag1": "2 Au at 2.78 Å and 10 Ag (8 at 2.94 and 2 at 3.02 Å) [cuboctahedron]", "Ag2": "3 Au (1 at 2.85 and 2 at 2.87 Å), 7 Ag at 2.93 to 3.06 Å and 2 Bi at 3.29 Å [anticuboctahedron]", "Au": "7 Ag (1 at 2.78, 2 at 2.85 and 4 at 2.87 Å), 2 Au at 3.02 Å and 2 Bi at 3.15 Å", "Bi": "2 Bi at 3.02 Å, 4 Au at 3.15 Å and 8 Ag at 3.29 Å"}, "lowest_mixture_of_other_formulas": [{"formula": "Ag3Au", "space_group": "Pm-3m", "share_of_atoms": 0.7, "formation_energy_eV_per_atom": -0.059, "structure_is_from": "the Materials Project"}, {"formula": "Ag4Au3", "space_group": "Immm", "share_of_atoms": 0.175, "formation_energy_eV_per_atom": -0.074, "structure_is_from": "Alexandria"}, {"formula": "Bi", "share_of_atoms": 0.125}], "energy_above_that_mixture_meV_per_atom": 105}, "notes_on_the_results": {"notes": ["No lower state came from starting with parallel spins."]}, "run_times": {"relaxation_and_ground_state": ["The learned potential PET-MAD, first guess at the structure, which DFT may not use (8 atoms): 12 s on 4 vCPUs (Intel Xeon).", "Our DFT code, r²SCAN single point, 5 runs (8 atoms): from 12 s (192 k-points, light settings) to 30 s (576 k-points) on 4 vCPUs (Intel Xeon), summing to 93 s.", "Our DFT code, r²SCAN relaxation, 2 runs (8 atoms): 11 s (288 k-points, 6 steps) and 22 s (576 k-points, 5 steps) on 16 vCPUs.", "Our DFT code, r²SCAN single point with band energies (8 atoms, 324 k-points, bands at 262 k-points): 9 s on 16 vCPUs (AMD EPYC).", "Our DFT code, r²SCAN single point with density of states (8 atoms, 144 k-points, 1,152-point k-mesh for the density of states): 24 s on 16 vCPUs (Intel Xeon).", "Our DFT code, r²SCAN+SOC single point with density of states (8 atoms, 144 k-points, 1,152-point k-mesh for the density of states): 25 s on 16 vCPUs (AMD EPYC).", "Together these used 31 vCPU-minutes."]}}